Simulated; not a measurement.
{"formula": "LaPdAu", "space_group": "Cmcm", "property": "Bader charges", "method": {"name": "r²SCAN, with Bader's analysis of the density", "program": "our DFT code", "known_error": "In our tests on over 100 crystals, our DFT code's and VASP's mean charges of an element differed by 0.01 e in the median, and by about 0.3 e at most, in perchlorates, where our DFT code's match a calculation with all the electrons."}, "notes": ["A Bader charge is not an oxidation state: in a salt it's usually smaller, and in an alloy it also counts how the atoms share the space.", "Our own script averages the atoms' charges, and gives any maximum of the density on a bond between two like atoms of a non-metal or metalloid to those atoms.", "Electrons between the atoms, as in an electride, count as an atom's unless the density has a maximum there.", "The values leave out spin–orbit coupling."], "values": {"mean_charges_e": {"La": 1.58, "Pd": -0.86, "Au": -0.73}, "mean_basin_volumes_Å3": {"La": 20.9, "Pd": 22.6, "Au": 25.5}}, "structure": {"cell": {"a": 3.866, "b": 17.581, "c": 4.065}, "sites": [["La", "4c", 0, 0.1134, 0.25], ["Pd", "4c", 0, 0.4491, 0.25], ["Au", "4c", 0, 0.2907, 0.25]], "relaxed_in": "r²SCAN", "starting_structure": "a calculated one from the Alexandria database"}, "ground_state": {"method": "r²SCAN", "program": "our DFT code", "energy_above_hull_meV_per_atom": 40, "magnetic_order": "none"}, "notes_on_the_results": {"notes": ["The remaining notes are on the crystal's structure and ground state.", "The crystal lies 40 meV per atom above another structure of this formula, one built by analogy with a form of LaPdAg, in space group P-62m."]}, "run_times": {"this_property": ["Our DFT code, r²SCAN single point with Bader charges (6 atoms, 630 k-points): 31 s on 4 vCPUs (AMD EPYC)."]}}